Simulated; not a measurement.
{"formula": "Sc4Si2C", "space_group": "C2/m", "property": "orbital make-up of the electronic states", "method": {"name": "r²SCAN, with Löwdin's projections of the states", "program": "our DFT code", "known_error": "In our tests on 61 crystals, our DFT code and VASP agreed within 0.05 eV on a centre and 1 point on a share nine times in ten, but another choice of orbitals often changes a share by 10 to 60% of itself, and typically moves a centre by 0.1 eV, or by 0.3 for an early metal's d and 0.7 for a metal's p."}, "notes": ["Our DFT code projects the states on free atoms' orbitals, made orthogonal by Löwdin's method, and our own script averages over energy, so counts and shares are approximate.", "A shell's centre is the mean energy of the middle 80% of its filled states, over all its element's atoms, and its marks are the means around their 10% and 90% points. Its count includes its share of the bonds, so a formally empty shell has one too.", "Energies are from the Fermi level, and states are counted down to −17 eV. A shell may have gaps between its marks, so its centre is a mean and needn't be a level. Weight in a distant band can pull a mark far out, and the centre too.", "Densities of states are of both spins, and are converged to about 5%, except beside narrow peaks and in dips. Those at the Fermi level are averaged over about 0.1 eV, so beside a steep edge they take in its tail.", "The rest of the states lies in shells that aren't named, such as most elements' outer s, or in no orbital, as between the atoms. Most metals' empty p shells aren't projected on, so their neighbours' counts and shares take in part of that weight.", "The d shell of Sc is wide enough to take in part of the neighbours' states, so its weight in the filled states and at the Fermi level can be too high."], "caution": "The crystal's structure or ground state is in some doubt; see the notes after the results.", "structure": {"cell": {"a": 10.645, "b": 3.646, "c": 7.596, "beta": 123.92}, "sites": [["Sc", "4i", 0.0844, 0, 0.3461], ["Sc", "4i", 0.341, 0, 0.9302], ["Si", "4i", 0.3763, 0, 0.3449], ["C", "2a", 0, 0, 0]], "relaxed_in": "r²SCAN", "starting_structure": "a calculated one from the Alexandria database"}, "values": {"filled_shells": {"Sc 3d": {"electrons_per_atom": 1.9, "centre_eV": -2.05, "lower_mark_eV": null, "upper_mark_eV": -0.4}, "Si 3p": {"electrons_per_atom": 3.2, "centre_eV": -2.88, "lower_mark_eV": null, "upper_mark_eV": -1.2}, "C 2p": {"electrons_per_atom": 3.5, "centre_eV": -2.5, "lower_mark_eV": -3.9, "upper_mark_eV": -1.5}}, "states_at_the_fermi_level_per_eV_per_atom": 0.42, "mean_states_per_eV_per_atom_in_ranges_from_the_fermi_level": {"−1.5 to 0 eV": 0.43, "−0.3 to 0 eV": 0.4, "0 to 0.3 eV": 0.76, "0 to 1.5 eV": 0.61}, "shares_at_the_fermi_level_percent": {"Sc 3d": 77, "Si 3p": 10, "C 2p": 3, "the rest": 9}, "states_at_the_fermi_level_per_eV_per_atom_of_its_element": {"Sc 3d": 0.57, "Si 3p": 0.15, "C 2p": 0.097}}, "ground_state": {"method": "r²SCAN", "program": "our DFT code", "energy_above_hull_meV_per_atom": 96, "magnetic_order": "ferromagnetic", "kind_of_order_is_decided_in_this_method": false}, "notes_on_the_results": {"notes": ["Part of Sc 3d lies far down, among the s bands, which pull its lower mark down to −6.3 eV, so that isn't given as a value.", "Part of Si 3p lies far down, among the s bands, which pull its lower mark down to −5.7 eV, so that isn't given as a value.", "Within 1.5 eV of the Fermi level the density of states, per eV and atom and averaged over about 0.1 eV, is highest (0.95) at +0.25 eV. It stays above half of that from +0.03 to +1.13 eV. Within 1.5 eV of the Fermi level it is lowest (0.37) at −0.55 eV.", "The remaining notes are on the crystal's structure and ground state.", "DFT often gives a metal weak moments that the real one lacks, so this one's may not be real."]}, "run_times": {"this_property": ["Our DFT code, r²SCAN single point with density of states, 2 runs (7 atoms, 11×11×11 k-mesh, 20×20×20 k-mesh for the density of states, spin-polarised): 66 s to 4.9 min each on 16 vCPUs."]}}